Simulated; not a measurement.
{"series": "Ions by the loss of Cp from IrCpL (L neutral), in the gas", "what_changes": "the ligand L", "about": "These values are gathered from the members' own records, and the series may have further members that aren't given here. A pair of members is compared in the methods that have both. The methods disagree on it if two put it in opposite orders, each by more than any stated margin, and it's otherwise too close to tell if one is within that margin. Signs are counted likewise. A percentage is null where the mean size is within the margin. Agreement between methods doesn't show that they're right.", "quantities": [{"quantity": "the threshold at 0 K of dissociative attachment, with the electron on what is lost, in eV"}, {"quantity": "the threshold at 0 K of dissociative ionisation, in eV", "methods_and_checks": ["A threshold is the least energy that an electron has to bring for the parts at rest, with no barrier or resonance calculated, and a negative one means that the step gives out energy. Single points in PySCF, in a triple-zeta basis with diffuse functions (quadruple zeta for CCSD(T)), on ωB97X-D3(BJ) structures, with a shared spin–orbit shift and, unless the value is vertical, zero-point energy. A member may never have been made. Each ion has the lowest form that any start reached. Other isomers weren't searched for, and may lie lower. The check that follows covers only the members that are marked as within it. On 16 measured thresholds of dissociative ionisation (of halomethanes, three hydrides and three carbonyls), ωB97M-V is off by a mean of 0.25 eV (2.1%), which passes the limit of 3% that was set beforehand, as do its trends."], "members": [{"member": "e⁻ + IrCp(cod) → Ir(cod)⁺ + Cp + 2 e⁻ (L = cod, 1,5-cyclooctadiene)", "ωB97M-V": 10.9, "PBE0-D3(BJ)": 10.72, "r²SCAN-D4": 10.58, "B2GP-PLYP-D3(BJ)": 11.0}, {"member": "e⁻ + IrCp(chd) → Ir(chd)⁺ + Cp + 2 e⁻ (L = chd, 1,3-cyclohexadiene)", "ωB97M-V": 11.54, "PBE0-D3(BJ)": 11.47, "r²SCAN-D4": 11.38, "B2GP-PLYP-D3(BJ)": 11.68}, {"member": "e⁻ + IrCp(C4H6) → Ir(C4H6)⁺ + Cp + 2 e⁻ (L = C4H6, butadiene)", "ωB97M-V": 11.74, "PBE0-D3(BJ)": 11.71, "r²SCAN-D4": 11.64, "B2GP-PLYP-D3(BJ)": 11.91}, {"member": "e⁻ + IrCp(C2H4) → Ir(C2H4)⁺ + Cp + 2 e⁻ (L = C2H4, ethylene)", "note": "CCSD(T) is unsure, since its triples move it by 0.66 eV for this value.", "ωB97M-V": 11.29, "PBE0-D3(BJ)": 11.37, "r²SCAN-D4": 11.38, "B2GP-PLYP-D3(BJ)": 11.7, "CCSD(T)": 11.61}, {"member": "e⁻ + IrCp(vtms) → Ir(vtms)⁺ (rearranged) + Cp + 2 e⁻ (L = vtms, vinyltrimethylsilane)", "note": "IrCp(vtms) has 1 further Ir–C contact at a bonding distance (2.43 Å) and 1 further Ir–H contact at a bonding distance (1.83 Å). Ir(vtms)⁺ has 1 stretched or broken Si–C bond (3.12 Å), 1 new Ir–Si contact at a bonding distance (2.36 Å) and 1 new Ir–C contact at a bonding distance (1.97 Å). So this value isn't comparable with an intact ion's.", "ωB97M-V": 10.27, "PBE0-D3(BJ)": 10.1, "r²SCAN-D4": 9.84, "B2GP-PLYP-D3(BJ)": 10.19}, {"member": "e⁻ + IrCp(C2Me2) → Ir(C2Me2)⁺ + Cp + 2 e⁻ (L = C2Me2, 2-butyne)", "note": "The triplet of Ir(C2Me2)⁺ lies too close to its singlet to be sure of its spin.", "ωB97M-V": 11.81, "PBE0-D3(BJ)": 11.74, "r²SCAN-D4": 11.58, "B2GP-PLYP-D3(BJ)": 11.82}, {"member": "e⁻ + IrCp(CO) → Ir(CO)⁺ + Cp + 2 e⁻ (L = CO, carbonyl)", "note": "CCSD(T) is unsure, since its triples move it by 0.62 eV for this value. The singlet of IrCp(CO) lies too close to its triplet to be sure of its spin.", "ωB97M-V": 11.58, "PBE0-D3(BJ)": 11.77, "r²SCAN-D4": 11.95, "B2GP-PLYP-D3(BJ)": 12.0, "CCSD(T)": 11.87}, {"member": "e⁻ + IrCp(N2) → Ir(N2)⁺ + Cp + 2 e⁻ (L = N2, dinitrogen)", "note": "ωB97M-V is 0.38 eV from CCSD(T) for this value, so the main value is unsure. CCSD(T) is unsure, since its triples move it by 0.68 eV for this value.", "ωB97M-V": 11.49, "PBE0-D3(BJ)": 11.83, "r²SCAN-D4": 12.11, "B2GP-PLYP-D3(BJ)": 12.01, "CCSD(T)": 11.87}, {"member": "e⁻ + IrCp(CNMe) → Ir(CNMe)⁺ + Cp + 2 e⁻ (L = CNMe, methyl isocyanide)", "note": "The methods disagree on the spin of IrCp(CNMe): the singlet is lower in B2GP-PLYP-D3(BJ), by up to 0.11 eV. The relaxed IrCp(CNMe) is taken as the triplet in every method.", "ωB97M-V": 10.31, "PBE0-D3(BJ)": 10.47, "r²SCAN-D4": 10.64, "B2GP-PLYP-D3(BJ)": 10.68}, {"member": "e⁻ + IrCp(PF3) → Ir(PF3)⁺ + Cp + 2 e⁻ (L = PF3, trifluorophosphine)", "note": "The singlet of IrCp(PF3) lies too close to its triplet to be sure of its spin.", "ωB97M-V": 11.44, "PBE0-D3(BJ)": 11.52, "r²SCAN-D4": 11.59, "B2GP-PLYP-D3(BJ)": 11.76}, {"member": "e⁻ + IrCp(PH3) → Ir(PH3)⁺ + Cp + 2 e⁻ (L = PH3, phosphine)", "ωB97M-V": 10.5, "PBE0-D3(BJ)": 10.58, "r²SCAN-D4": 10.71, "B2GP-PLYP-D3(BJ)": 10.79, "CCSD(T)": 10.75}, {"member": "e⁻ + IrCp(PMe3) → Ir(PMe3)⁺ + Cp + 2 e⁻ (L = PMe3, trimethylphosphine)", "ωB97M-V": 9.75, "PBE0-D3(BJ)": 9.71, "r²SCAN-D4": 9.8, "B2GP-PLYP-D3(BJ)": 9.98}, {"member": "e⁻ + IrCp(NH3) → Ir(NH3)⁺ + Cp + 2 e⁻ (L = NH3, ammine)", "note": "ωB97M-V is 0.35 eV from CCSD(T) for this value, so the main value is unsure.", "ωB97M-V": 10.22, "PBE0-D3(BJ)": 10.36, "r²SCAN-D4": 10.55, "B2GP-PLYP-D3(BJ)": 10.58, "CCSD(T)": 10.57}, {"member": "e⁻ + IrCp(NMe3) → Ir(NMe3)⁺ (rearranged) + Cp + 2 e⁻ (L = NMe3, trimethylamine)", "note": "Ir(NMe3)⁺ has 1 stretched or broken Ir–N bond (3.01 Å), 2 stretched or broken C–H bonds (2.46, 3.06 Å), 1 new Ir–C contact at a bonding distance (1.99 Å) and 2 new Ir–H contacts at a bonding distance (1.53, 1.54 Å). So this value isn't comparable with an intact ion's.", "ωB97M-V": 9.41, "PBE0-D3(BJ)": 9.31, "r²SCAN-D4": 9.16, "B2GP-PLYP-D3(BJ)": 9.51}, {"member": "e⁻ + IrCp(py) → Ir(py)⁺ + Cp + 2 e⁻ (L = py, pyridine)", "note": "IrCp(py) has 4 further Ir–C contacts at a bonding distance (2.10, 2.11, 2.12 Å).", "ωB97M-V": 11.47, "PBE0-D3(BJ)": 11.57, "r²SCAN-D4": 11.57, "B2GP-PLYP-D3(BJ)": 11.99}, {"member": "e⁻ + IrCp(NCMe) → Ir(NCMe)⁺ + Cp + 2 e⁻ (L = NCMe, acetonitrile)", "note": "IrCp(NCMe) has 1 further Ir–C contact at a bonding distance (1.93 Å).", "ωB97M-V": 11.37, "PBE0-D3(BJ)": 11.63, "r²SCAN-D4": 11.83, "B2GP-PLYP-D3(BJ)": 11.96}, {"member": "e⁻ + IrCp(OH2) → Ir(OH2)⁺ + Cp + 2 e⁻ (L = OH2, aqua)", "note": "The methods disagree on the spin of IrCp(OH2): the singlet is lower in B2GP-PLYP-D3(BJ), by up to 0.04 eV. The relaxed IrCp(OH2) is taken as the triplet in every method. ωB97M-V is 0.40 eV from CCSD(T) for this value, so the main value is unsure. Its own record has more doubts.", "ωB97M-V": 10.52, "PBE0-D3(BJ)": 10.76, "r²SCAN-D4": 11.03, "B2GP-PLYP-D3(BJ)": 10.93, "CCSD(T)": 10.91}, {"member": "e⁻ + IrCp(thf) → Ir(thf)⁺ (rearranged) + Cp + 2 e⁻ (L = thf, tetrahydrofuran)", "note": "Ir(thf)⁺ has 1 stretched or broken Ir–O bond (3.17 Å), 2 stretched or broken C–H bonds (2.54, 2.81 Å), 1 new Ir–C contact at a bonding distance (2.03 Å) and 2 new Ir–H contacts at a bonding distance (1.53 Å). So this value isn't comparable with an intact ion's. The methods disagree on the spin of IrCp(thf): the singlet is lower in B2GP-PLYP-D3(BJ), by up to 0.04 eV. The relaxed IrCp(thf) is taken as the triplet in every method.", "ωB97M-V": 8.86, "PBE0-D3(BJ)": 8.64, "r²SCAN-D4": 8.38, "B2GP-PLYP-D3(BJ)": 8.83}, {"member": "e⁻ + IrCp(SMe2) → Ir(SMe2)⁺ + Cp + 2 e⁻ (L = SMe2, dimethyl sulfide)", "note": "The triplet of IrCp(SMe2) lies too close to its singlet to be sure of its spin.", "ωB97M-V": 10.12, "PBE0-D3(BJ)": 10.24, "r²SCAN-D4": 10.36, "B2GP-PLYP-D3(BJ)": 10.68}], "agreement": {"margin": 0.05, "all methods": {"on_each_member's_sign": {"agree": 19, "disagree": 0}, "on_each_pair's_order": {"agree": 134, "disagree": 20, "too_close_to_tell": 17}}, "PBE0-D3(BJ) against ωB97M-V": {"on_each_member's_sign": {"agree": 19, "disagree": 0}, "on_each_pair's_order": {"agree": 150, "disagree": 9, "too_close_to_tell": 12}, "mean_difference": 0.0479, "mean_absolute_difference_as_percent_of_the_mean_size": 1.3, "mean_absolute_difference_in_changes_between_members_as_percent_of_their_mean_size": 19.0}, "r²SCAN-D4 against ωB97M-V": {"on_each_member's_sign": {"agree": 19, "disagree": 0}, "on_each_pair's_order": {"agree": 140, "disagree": 17, "too_close_to_tell": 14}, "mean_difference": 0.0784, "mean_absolute_difference_as_percent_of_the_mean_size": 2.7, "mean_absolute_difference_in_changes_between_members_as_percent_of_their_mean_size": 39.2}, "B2GP-PLYP-D3(BJ) against ωB97M-V": {"on_each_member's_sign": {"agree": 19, "disagree": 0}, "on_each_pair's_order": {"agree": 141, "disagree": 14, "too_close_to_tell": 16}, "mean_difference": 0.285, "mean_absolute_difference_as_percent_of_the_mean_size": 2.8, "mean_absolute_difference_in_changes_between_members_as_percent_of_their_mean_size": 24.6}, "CCSD(T) against ωB97M-V": {"on_each_member's_sign": {"agree": 6, "disagree": 0}, "on_each_pair's_order": {"agree": 13, "disagree": 0, "too_close_to_tell": 2}, "mean_difference": 0.33, "mean_absolute_difference_as_percent_of_the_mean_size": 3.0, "mean_absolute_difference_in_changes_between_members_as_percent_of_their_mean_size": 9.5}}}, {"quantity": "the threshold at 0 K of dissociative attachment, with the electron on what remains, in eV"}]}